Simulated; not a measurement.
{"formula": "CsNi2Se3", "space_group": "P-3m1", "property": "spin–orbit splittings at the band edges", "method": {"name": "r²SCAN with spin–orbit coupling", "program": "dft", "known_error": "In our tests on 11 semiconductors with no atom heavier than tellurium, r²SCAN's split-off energies were typically 5% under the measured ones (in Carrier and Wei, arXiv:cond-mat/0403409), while its gaps are usually too narrow, and its spin splittings have had only one test against measurement (Sakano et al., arXiv:1205.3005)."}, "notes": ["The bands, and so the gap, were made self-consistent with spin–orbit coupling, with no atom moved.", "The crystal has an inversion, which with time reversal keeps every level twofold, so no band's spins are split."], "caution": "The crystal's structure or ground state is in some doubt; see the notes after the results.", "values": {"r²SCAN_gap_without_the_coupling_eV": 0.64, "r²SCAN_gap_with_the_coupling_eV": 0.59, "valence_top_at": "M", "conduction_bottom_at": "M", "valence_spin_splitting_meV": 0, "valence_spin_splitting_coefficient_α_eV_Å": 0, "conduction_spin_splitting_meV": 0, "conduction_spin_splitting_coefficient_α_eV_Å": 0}, "structure": {"cell": {"a": 6.969, "c": 7.211}, "sites": [["Cs", "2d", "1/3", "2/3", 0.3949], ["Ni", "1a", 0, 0, 0], ["Ni", "3e", 0.5, 0, 0], ["Se", "6i", 0.1708, 0.8292, 0.8349]], "relaxed_in": "r²SCAN+rVV10", "starting_structure": "a calculated one from the Alexandria database"}, "ground_state": {"method": "r²SCAN+rVV10", "program": "dft", "energy_above_hull_meV_per_atom": 14, "magnetic_order": "none"}, "notes_on_the_results": {"notes": ["Without the coupling, neither edge is a threefold level that lies clear of the other bands, so no split-off energy is given.", "The remaining notes are on the crystal's structure and ground state.", "Another structure of this formula, one built by analogy with a form of CsPt₂Se₃, in space group R-3m, lies 7 meV per atom below the crystal.", "At its size, the gap in r²SCAN+rVV10 is typically 20 to 40% too narrow, by our tests, and can be under half the real one."]}, "run_times": {"this_property": ["r²SCAN single point, 2 runs (12 atoms): 16 s (48 k-points) and 22 s (135 k-points) on 4 vCPUs (Intel Xeon).", "r²SCAN single point with band energies (12 atoms, 5×5×5 k-mesh, bands at 76 k-points): 19 s on 16 vCPUs (Intel Xeon).", "r²SCAN single point with band energies, 2 runs (12 atoms, 5×5×5 k-mesh): 24 s (bands at 11 k-points) and 28 s (bands at 31 k-points) on 4 vCPUs (Intel Xeon).", "r²SCAN+SOC single point with band energies (12 atoms, 4×4×4 k-mesh, with a search for the band edges over many further k-points): 11 s on 16 vCPUs (AMD EPYC).", "Together these used 14 vCPU-minutes."]}}